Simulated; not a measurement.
{"formula": "Rb2CuRhF6", "space_group": "Fm-3m", "property": "effective masses", "method": {"name": "r²SCAN without spin–orbit coupling or phonons, as the bare bands' conductivity masses, averaged over each edge's carriers at 300 K", "program": "The DFT code and BoltzTraP2 26.3.1", "known_error": "We have no test on the edges of a gap that may lie between d levels, whose masses depend strongly on the functional."}, "notes": ["The distance to the next band is the least at one k-point, among the states within 0.1 eV of the edge.", "Spin–orbit coupling splits a degenerate valence top, and in our tests on nine cubic crystals made the holes' density-of-states mass 1.8 times lighter.", "The remaining notes are on the crystal's structure and ground state.", "r²SCAN puts Cu's and Ag's filled d levels too high, so such a compound's gap is typically 1 to 2 eV too narrow, and can close."], "caution": "Some of these results are doubtful; see the notes after them.", "structure": {"cell": {"a": 8.309}, "sites": [["Rb", "8c", 0.25, 0.25, 0.25], ["Cu", "4a", 0, 0, 0], ["Rh", "4b", 0.5, 0.5, 0.5], ["F", "24e", 0.254, 0, 0]], "relaxed_in": "r²SCAN", "starting_structure": "a calculated one from the Alexandria database"}, "values": {"electron_mass_mₑ": 1.3, "electron_density_of_states_mass_mₑ": 3.0, "effective_density_of_conduction_states_at_300_K_per_cm3": 1.3e+20, "conduction_bottom_at": "X", "distance_to_the_next_conduction_band_eV": 1.0, "hole_mass_mₑ": 1.4, "hole_density_of_states_mass_mₑ": 14, "effective_density_of_valence_states_at_300_K_per_cm3": 1.4e+21, "valence_top_at": "L", "distance_to_the_next_valence_band_eV": 0.0}, "ground_state": {"method": "r²SCAN", "program": "dft", "energy_above_hull_meV_per_atom": 39, "magnetic_order": "none"}, "notes_on_the_results": {"notes": ["Two bands meet at the valence top, to within 5 meV.", "The gap of these bands, 0.76 eV, is well under HSE06's with spin–orbit coupling, 1.64, but HSE06 can overstate the gaps of such compounds, so either may be the nearer."]}, "run_times": {"this_property": ["r²SCAN single point with band energies, 4 runs (10 atoms, 6×6×6 k-mesh): from 8 s (bands at 20 k-points) to 35 s (bands at 124 k-points) on 4 vCPUs (Intel Xeon), summing to 68 s.", "r²SCAN single point with band energies, 3 runs (10 atoms, 6×6×6 k-mesh): from 5 s (bands at 249 k-points) to 24 s (bands at 320 k-points) on 16 vCPUs (Intel Xeon), summing to 41 s.", "BoltzTraP2, band interpolation and Boltzmann transport (10 atoms, 3 bands, 503 irreducible k-points): 15 s on 4 vCPUs (AMD EPYC).", "Together these used 16 vCPU-minutes."]}}